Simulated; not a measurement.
{"formula": "C4H8F2O6Pb2S2", "space_group": "C2/c", "property": "band gap under pressure", "method": {"name": "r²SCAN+rVV10, from cells of slightly less and more volume with the shape and atoms relaxed, at 0 K", "program": "dft", "known_error": "In our tests of r²SCAN on nine mostly stiff crystals without moments, the gap's dE/d ln V was on average 1.0 eV from the measured one and its dE/dP 7 meV per GPa, though a soft crystal's error per GPa can be many times that."}, "notes": ["The slopes leave out spin–orbit coupling, which can change them.", "The remaining notes are on the crystal's structure and ground state.", "The gap in r²SCAN+rVV10 is typically 20 to 30% too narrow, by our tests.", "With spin–orbit coupling a gap in r²SCAN+rVV10 is usually too narrow, so it needn't be nearer the real one than the gap without."], "caution": "Some of these results are doubtful; see the notes after them.", "structure": {"cell": {"a": 26.569, "b": 4.567, "c": 8.714, "beta": 97.57}, "sites": [["Pb", "8f", 0.2041, 0.0159, 0.3571], ["H", "8f", 0.0256, 0.2754, 0.1153], ["H", "8f", 0.0292, 0.2759, 0.9152], ["H", "8f", 0.0698, 0.234, 0.6414], ["H", "8f", 0.0731, 0.2336, 0.4389], ["C", "8f", 0.0251, 0.4181, 0.0141], ["C", "8f", 0.0701, 0.3728, 0.5394], ["O", "8f", 0.1249, 0.2482, 0.2082], ["O", "8f", 0.1297, 0.2535, 0.9313], ["O", "8f", 0.1699, 0.3555, 0.5951], ["S", "8f", 0.1281, 0.431, 0.0714], ["F", "8f", 0.2481, 0.4623, 0.8759]], "relaxed_in": "r²SCAN+rVV10", "starting_structure": "a measured one from the Crystallography Open Database"}, "values": {"gap_slope_with_pressure_meV_per_GPa": null, "gap_slope_with_log_volume_eV": null, "least_direct_gap_slope_with_log_volume_eV": null, "hydrostatic_bulk_modulus_GPa": 34.4}, "ground_state": {"method": "r²SCAN+rVV10", "program": "dft", "energy_above_hull_meV_per_atom": 115, "band_gap_eV": 4.99, "band_gap_with_spin_orbit_eV": 4.4, "magnetic_order": "none"}, "notes_on_the_results": {"notes": ["With 2% less and more volume (steps of 0.02 in ln V), and the shape and atoms relaxed, the pressure changes by +0.74 and −0.64 GPa, which is a bulk modulus of 34.4 GPa. Each 1% of volume changes a by −0.16%, b by 0.58% and c by 0.61%, and the angles too.", "The r²SCAN+rVV10 gap changes by +16 meV when squeezed and by −32 meV when stretched. Those make no single slope. The squeezed side alone gives a dE/d ln V of −0.79 eV and the stretched side −1.59, and neither counts as a result.", "The least direct gap changes by +12 meV when squeezed and by −32 meV when stretched. Those make no single slope. The squeezed side alone gives a dE/d ln V of −0.58 eV and the stretched side −1.60, and neither counts as a result."]}, "run_times": {"this_property": ["r²SCAN+rVV10 relaxation in a fixed cell, 7 runs (48 atoms, 96 k-points): from 32 s (6 steps) to 92 s (7 steps) on 16 vCPUs, summing to 6.0 min.", "r²SCAN+rVV10 single point with band energies, 3 runs (48 atoms, 25 k-points, bands at 31 k-points): 11 to 15 s each on 16 vCPUs (AMD EPYC), summing to 39 s.", "Together these used 1.8 vCPU-hours."]}}